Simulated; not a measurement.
{"series": "on chlorinated α-Al₂O₃(0001), with 5.1 terminal Cl and 5.1 bridging OH per nm²: MMe₃ binds at O–H and loses Me as CH₄", "what_changes": "the central atom M", "about": "These values are gathered from the members' own records, and the series may have further members that aren't given here. A pair of members is compared in the methods that have both. The methods disagree on it if two put it in opposite orders, each by more than any stated margin, and it's otherwise too close to tell if one is within that margin. Signs are counted likewise. A percentage is null where the mean size is within the margin. Agreement between methods doesn't show that they're right.", "quantities": [{"quantity": "the reaction energy, in eV", "methods_and_checks": ["Plane-wave PAW DFT on slabs in VASP 6.6.1, with no zero-point terms. A learned potential proposed the structures, r²SCAN+rVV10 converged them, and any other method is a single point on those. This sort of step missed our check against measurements. Against 4 measured apparent activation energies, of silanes with silica's OH and of water with Al–CH₃, with zero-point terms added, r²SCAN+rVV10 was off by 0.27 eV on average (31% of their mean size), and too low in 2. On the same structures the error was 0.26 eV (30%) in HSE06-D3(BJ), 0.28 eV (33%) in rev-vdW-DF2, 0.48 eV (56%) in RPBE. Of 5 differences over 0.3 eV between those cases, r²SCAN+rVV10 had the right sign in 3, and was off by 0.45 eV (55%) on average. One reference was measured in supercritical CO₂, and one is our slope through two measured rates. No barrier of a metal precursor, or on a nitride, was checked. As a rough test of energies, one molecule's ligand exchanges in r²SCAN+rVV10 released this share of a whole cycle's measured heat, which includes the film's condensation: 72% for Al₂O₃. These checks, and any counts of repeated searches, are from calculations in our DFT code, another code. On our DFT code's structures for 81 cases, VASP's barriers and energies differed from that code's by a mean 0.016 eV in r²SCAN+rVV10 (1.4% of their mean size), by 0.009 eV or less in HSE06-D3(BJ) and RPBE (under 1%), and by 0.031 eV in rev-vdW-DF2 (3%). In the 38 quickest of 64 cases that were repeated whole, r²SCAN+rVV10's values differed by a median 0.013 eV (1%). But three of those searches ended with another path or site, and had values up to fourfold, or 1.5 eV, apart. RPBE has no dispersion term, so can put a state that dispersion binds, as it does a large adsorbed molecule, far too high. The methods' agreement is therefore also counted without it."], "members": [{"member": "Al (monomer)", "r²SCAN+rVV10": -1.93, "HSE06-D3(BJ)": -1.97, "rev-vdW-DF2": -1.83, "RPBE": -0.32}, {"member": "In", "r²SCAN+rVV10": -1.42, "HSE06-D3(BJ)": -1.35, "rev-vdW-DF2": -1.25, "RPBE": 0.28}], "agreement": {"margin": 0.03, "all methods but RPBE": {"on_each_member's_sign": {"agree": 2, "disagree": 0}, "on_each_pair's_order": {"agree": 1, "disagree": 0}}, "all methods": {"on_each_member's_sign": {"agree": 1, "disagree": 1}, "on_each_pair's_order": {"agree": 1, "disagree": 0}}, "HSE06-D3(BJ) against r²SCAN+rVV10": {"on_each_member's_sign": {"agree": 2, "disagree": 0}, "on_each_pair's_order": {"agree": 1, "disagree": 0}, "mean_difference": 0.015, "mean_absolute_difference_as_percent_of_the_mean_size": 3.3, "mean_absolute_difference_in_changes_between_members_as_percent_of_their_mean_size": 21.6}, "rev-vdW-DF2 against r²SCAN+rVV10": {"on_each_member's_sign": {"agree": 2, "disagree": 0}, "on_each_pair's_order": {"agree": 1, "disagree": 0}, "mean_difference": 0.135, "mean_absolute_difference_as_percent_of_the_mean_size": 8.1, "mean_absolute_difference_in_changes_between_members_as_percent_of_their_mean_size": 13.7}, "RPBE against r²SCAN+rVV10": {"on_each_member's_sign": {"agree": 1, "disagree": 1}, "on_each_pair's_order": {"agree": 1, "disagree": 0}, "mean_difference": 1.65, "mean_absolute_difference_as_percent_of_the_mean_size": 98.8, "mean_absolute_difference_in_changes_between_members_as_percent_of_their_mean_size": 17.6}}}]}